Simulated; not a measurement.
{"formula": "Ca3P6O6N8", "space_group": "P-3", "property": "band gap under pressure", "method": {"name": "r²SCAN, from cells of slightly less and more volume with the shape and atoms relaxed, at 0 K", "program": "dft", "known_error": "In our tests of r²SCAN on nine mostly stiff crystals without moments, the gap's dE/d ln V was on average 1.0 eV from the measured one and its dE/dP 7 meV per GPa, though a soft crystal's error per GPa can be many times that."}, "notes": ["The remaining notes are on the crystal's structure and ground state.", "The gap in r²SCAN is typically 20 to 30% too narrow, by our tests."], "values": {"gap_slope_with_pressure_meV_per_GPa": 36.9, "gap_slope_with_log_volume_eV": -3.49, "least_direct_gap_slope_with_log_volume_eV": -3.55, "hydrostatic_bulk_modulus_GPa": 94.4}, "structure": {"cell": {"a": 7.224, "c": 5.834}, "sites": [["Ca", "1a", 0, 0, 0], ["Ca", "2d", "1/3", "2/3", 0.1184], ["P", "6g", 0.1779, 0.3966, 0.6172], ["O", "6g", 0.0748, 0.3605, 0.8532], ["N", "2d", "1/3", "2/3", 0.5878], ["N", "6g", 0.0334, 0.3338, 0.3896]], "relaxed_in": "r²SCAN", "starting_structure": "a guess, made by putting other elements into another crystal's structure, and relaxing or resizing it with learned potentials"}, "ground_state": {"method": "r²SCAN", "program": "dft", "energy_above_hull_meV_per_atom": 4, "band_gap_eV": 4.83, "magnetic_order": "none"}, "notes_on_the_results": {"notes": ["With 2% less and more volume (steps of 0.02 in ln V), and the shape and atoms relaxed, the pressure changes by +1.97 and −1.80 GPa, which is a bulk modulus of 94.4 GPa. Each 1% of volume changes a by 0.28% and c by 0.45%.", "The r²SCAN gap changes by +68 meV when squeezed and by −72 meV when stretched, so dE/d ln V is −3.49 eV and dE/dP is 36.9 meV per GPa.", "The least direct gap changes by +68 meV when squeezed and by −74 meV when stretched, so its dE/d ln V is −3.55 eV and its dE/dP is 37.6 meV per GPa."]}, "run_times": {"this_property": ["r²SCAN relaxation in a fixed cell, 5 runs (23 atoms, 175 k-points): from 10 s (3 steps) to 21 s (6 steps) on 16 vCPUs (AMD EPYC), summing to 77 s.", "r²SCAN single point with band energies, 3 runs (23 atoms, 4×4×4 k-mesh, bands at 27 k-points): 9 to 12 s each on 16 vCPUs (AMD EPYC), summing to 31 s.", "Together these used 29 vCPU-minutes."]}}